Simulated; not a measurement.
{"material": "amorphous SiO₂/largely crystalline HfO₂ with an oxide layer of P, at 3.6×10¹⁴ cations/cm²", "family": "thinner and thicker dipole layers between amorphous silica and largely crystalline hafnia", "design": {"dopant": "P", "codopant": null, "share": 50, "cations": 4}, "added_cations_1e14_per_cm2": {"P": 3.63}, "method": "Learned potentials made this structure. NEP89 quenched the two films, and PET-MAD relaxed them, and then, with every mass set to 25 u, melted the middle of the stack at 5000 K, held it at 3200 K for 4.5 ps, cooled it to 1400 K in 9 ps and then to 100 K, and relaxed it. r²SCAN at 500 eV (PAW, Γ point, dipole correction) then relaxed it for up to 12 steps, towards 0.12 eV/Å. Atoms tagged 0 stayed where the potentials put them, and those tagged 2 moved as one body. The undoped stacks' and crystalline oxides' values were calculated beforehand in the DFT code, with the same PAW files. A threshold shift is the vacuum step of a blank, which is the same stack with a layer of HfO₂, less this stack's. In trials with P alone, at eight cations a cell, no chain of bonds joined the silica to the hafnia in 3 of 16 cells. The shift of such a cell is that of two separate faces with the oxide between them, and not of a bonded gate stack. The blank's layer has as many cations as this one. What HSE06 adds to the blank is taken from a blank with eight. No cell was tested for whether bonds still join the silica to the hafnia.", "check_against_measurements": "At this dose the method failed its check. With La, Al and Y, mean shifts from the blank were 0.165 V off, where predicting no shift gives 0.166, though the three came out in the measured order. From the stack with no layer, which wasn't the check's zero, they were 0.05 V off. The measured values were interpolated or scaled from other doses, and the other elements and quantities are unchecked at this one. No measured shift was compared for P.", "limits": "There is no silicon channel, gate metal or fixed charge, and the layer was put at the interface by hand. The potentials have no explicit long-range electrostatics. PET-MAD's energies favour large dipoles more than r²SCAN's do, so it probably exaggerates differences between layers. The slab's free faces can set its gap. The melt's height is fixed by an assumed volume for each oxide, which the added thickness mostly repeats.", "note": "This is one small glass. Its step scatters from glass to glass by 0.6 to 1.2 V, depending on the layer, so only the mean of many is a prediction. A state's shares are as the DFT code divides it among the atoms, and another division would give other shares.", "zero_of_the_shifts": "The blank only adds HfO₂ to HfO₂, which should shift nothing, yet its vacuum step lies 0.21 ± 0.05 V from that of the stack with no layer, for an unknown cause. So the zero of these shifts is unsure by about that much, and those from the blank were mostly more negative than the measured ones.", "threshold_shift_of_all_cells_V": {"mean": -0.43, "standard_error": 0.091, "cells": 123, "mean_from_the_stack_with_no_layer": -0.207}, "r2SCAN": {"vacuum_step_hafnia_less_silica_eV": -1.816, "slab_gap_eV": 4.079, "highest_filled_state_shares": {"O": 0.96, "Si": 0.0, "Hf": 0.04, "P": 0.0}, "lowest_empty_state_shares": {"O": 0.41, "Si": 0.0, "Hf": 0.59, "P": 0.0}, "threshold_shift_V": 1.525, "largest_force_left_eV_per_angstrom": 0.1, "dopants": {"P": {"effective_coordination_number": 3.85, "oxygen_bond_angstrom": 1.539, "share_of_its_oxygens_on_Si": 0.0, "share_of_its_oxygens_on_Hf": 0.87}}, "Si_O_Si_bridges": 48, "oxygens_on_one_Si": 0, "O_O_bonds": 0}, "structure_from_the_learned_potentials": {"cell_angstrom": [10.5, 10.5, 28.0], "elements": "O O O O Si O O Si O Si O Si O O O O O Si Si O O Si Si Si O Si O O O Si O O O Si Si O O O Si O Si O O Si O Si O O Si O O O O O Si O O O O O O Si O Si Si O O O Si O O Si O O Hf O O O O O Hf O Hf Hf O O O Hf Hf O Hf Hf O O Hf Hf O O O O O O O O O Hf O O Hf Hf O O O O O O O Hf O O O Hf Hf Hf O Hf Hf O O O Hf O O O Hf O O O Hf O Hf O Hf O O O P P O O O P P O O O O O", "tags": "11101010110011101010101001111111010100000111000000000001100111001111000111221212221211212222211111112212122121221211212111211122221221122111212211111111111111", "positions_angstrom": [[2.303, 5.769, 11.218], [7.693, 8.391, 9.396], [9.801, 2.395, 11.872], [5.884, 2.443, 5.334], [0.711, 1.75, 11.309], [0.564, 1.267, 5.249], [7.197, 1.764, 11.814], [8.22, 1.629, 8.134], [8.631, 6.012, 9.292], [3.623, 5.337, 10.368], [4.979, 0.571, 7.1], [3.121, 4.092, 7.517], [3.99, 5.669, 15.83], [0.435, 9.401, 9.517], [0.882, 8.028, 11.726], [8.508, 2.124, 5.095], [4.734, 8.784, 15.43], [9.2, 8.319, 5.711], [1.386, 8.285, 8.819], [8.0, 7.351, 5.105], [5.774, 0.95, 9.669], [5.835, 0.018, 8.353], [7.687, 8.605, 11.011], [1.862, 1.843, 8.611], [3.276, 1.653, 5.465], [4.289, 7.808, 8.914], [8.474, 2.14, 9.622], [3.164, 4.948, 8.864], [10.122, 5.739, 11.441], [0.932, 6.569, 10.983], [8.001, 4.274, 11.217], [0.841, 6.86, 9.379], [7.012, 6.582, 7.382], [8.583, 5.77, 10.906], [3.934, 6.487, 6.004], [2.899, 8.51, 9.36], [9.583, 1.3, 7.331], [5.411, 6.386, 5.31], [4.66, 1.943, 6.284], [0.157, 7.94, 5.062], [6.974, 6.236, 5.781], [9.072, 9.334, 11.434], [3.189, 1.863, 9.57], [8.352, 2.685, 11.129], [1.915, 0.639, 7.52], [9.534, 1.0, 5.728], [1.792, 3.168, 7.649], [2.84, 7.321, 5.145], [8.152, 7.243, 8.343], [7.395, 0.229, 7.946], [2.162, 9.77, 5.259], [4.149, 7.168, 7.446], [7.429, 4.682, 5.463], [3.195, 5.057, 6.229], [1.643, 8.293, 5.642], [4.599, 1.363, 11.818], [4.605, 6.642, 10.048], [9.048, 9.944, 5.46], [7.467, 2.858, 7.376], [7.742, 7.041, 11.562], [4.176, 3.926, 11.0], [6.028, 0.762, 11.254], [4.41, 3.12, 7.373], [1.981, 0.748, 5.874], [3.555, 2.407, 11.079], [0.651, 1.851, 9.683], [5.338, 9.031, 8.734], [2.087, 2.448, 11.838], [7.337, 3.072, 5.768], [9.196, 7.953, 7.314], [1.437, 8.235, 7.239], [0.161, 9.362, 11.134], [9.707, 0.295, 14.095], [8.825, 8.749, 17.299], [2.253, 0.482, 22.51], [0.501, 6.88, 22.934], [2.826, 2.167, 17.545], [2.257, 9.728, 20.926], [4.04, 5.837, 13.293], [5.754, 9.736, 20.922], [9.252, 0.483, 22.508], [5.754, 7.209, 21.123], [7.831, 6.998, 17.887], [5.753, 0.485, 22.506], [4.579, 0.977, 18.861], [7.568, 0.588, 18.722], [5.753, 1.959, 21.116], [0.661, 2.146, 17.68], [7.505, 8.322, 21.406], [7.504, 4.44, 22.879], [5.753, 5.735, 22.511], [0.505, 3.068, 21.408], [4.005, 4.439, 22.883], [1.05, 2.363, 15.608], [9.5, 9.377, 15.461], [9.266, 9.939, 18.807], [7.137, 5.228, 17.188], [0.664, 0.434, 18.667], [2.449, 4.178, 14.404], [9.455, 0.801, 16.72], [0.504, 4.438, 22.879], [9.254, 7.204, 21.113], [6.214, 8.238, 17.161], [7.507, 6.882, 22.933], [7.615, 5.853, 19.497], [7.504, 3.072, 21.405], [2.254, 7.201, 21.12], [7.322, 9.231, 15.038], [4.003, 8.32, 21.41], [7.479, 2.042, 17.253], [7.504, 9.69, 22.881], [0.502, 9.688, 22.877], [7.522, 3.229, 19.132], [2.254, 1.951, 21.118], [10.362, 3.865, 14.214], [3.977, 8.916, 18.618], [4.002, 6.881, 22.938], [5.957, 4.676, 18.781], [9.255, 1.954, 21.118], [9.833, 7.505, 15.029], [2.268, 7.3, 17.568], [9.171, 4.495, 18.791], [4.003, 3.071, 21.408], [4.186, 7.268, 17.04], [2.012, 6.63, 14.735], [1.858, 9.189, 18.37], [2.253, 5.731, 22.511], [5.753, 4.487, 20.924], [4.003, 1.631, 22.934], [4.005, 9.689, 22.883], [9.445, 2.022, 14.863], [7.503, 1.632, 22.932], [9.251, 9.732, 20.923], [0.317, 8.466, 19.297], [5.84, 9.839, 18.796], [9.255, 4.481, 20.922], [0.504, 1.629, 22.937], [0.986, 4.732, 16.355], [0.672, 6.86, 16.288], [0.851, 9.078, 16.563], [9.253, 5.734, 22.505], [4.159, 3.424, 19.255], [0.505, 8.317, 21.405], [2.256, 4.48, 20.927], [0.792, 0.201, 11.758], [6.506, 9.677, 11.477], [1.096, 3.862, 15.107], [4.195, 2.293, 18.204], [4.899, 6.282, 18.513], [0.361, 3.343, 19.214], [9.291, 3.146, 17.203], [3.212, 5.68, 14.475], [6.091, 9.281, 15.902], [6.026, 0.107, 16.718], [7.471, 8.581, 19.337], [5.429, 2.809, 17.361], [9.726, 6.185, 17.761], [7.58, 2.202, 15.292]]}, "structure_after_r2SCAN": {"cell_angstrom": [10.5, 10.5, 28.0], "elements": "O O O O Si O O Si O Si O Si O O O O O Si Si O O Si Si Si O Si O O O Si O O O Si Si O O O Si O Si O O Si O Si O O Si O O O O O Si O O O O O O Si O Si Si O O O Si O O Si O O Hf O O O O O Hf O Hf Hf O O O Hf Hf O Hf Hf O O Hf Hf O O O O O O O O O Hf O O Hf Hf O O O O O O O Hf O O O Hf Hf Hf O Hf Hf O O O Hf O O O Hf O O O Hf O Hf O Hf O O O P P O O O P P O O O O O", "tags": "11101010110011101010101001111111010100000111000000000001100111001111000111221212221211212222211111112212122121221211212111211122221221122111212211111111111111", "positions_angstrom": [[2.353, 5.768, 11.266], [7.696, 8.385, 9.404], [9.844, 2.423, 11.889], [5.884, 2.443, 5.334], [0.732, 1.736, 11.297], [0.564, 1.267, 5.249], [7.217, 1.753, 11.813], [8.22, 1.629, 8.134], [8.653, 6.017, 9.289], [3.652, 5.332, 10.372], [4.979, 0.571, 7.1], [3.121, 4.092, 7.517], [4.794, 6.166, 15.611], [0.405, 9.342, 9.479], [0.886, 8.011, 11.702], [8.508, 2.124, 5.095], [5.546, 9.18, 15.45], [9.2, 8.319, 5.711], [1.402, 8.249, 8.814], [8.0, 7.351, 5.105], [5.78, 0.947, 9.674], [5.835, 0.018, 8.353], [7.701, 8.594, 11.017], [1.862, 1.843, 8.611], [3.276, 1.653, 5.465], [4.297, 7.807, 8.911], [8.492, 2.123, 9.631], [3.161, 4.926, 8.882], [10.152, 5.712, 11.425], [0.968, 6.541, 10.982], [8.028, 4.266, 11.217], [0.901, 6.808, 9.374], [7.012, 6.582, 7.382], [8.61, 5.761, 10.9], [3.934, 6.487, 6.004], [2.906, 8.503, 9.369], [9.583, 1.3, 7.331], [5.411, 6.386, 5.31], [4.66, 1.943, 6.284], [0.157, 7.94, 5.062], [6.974, 6.236, 5.781], [9.082, 9.34, 11.435], [3.187, 1.857, 9.575], [8.374, 2.676, 11.137], [1.915, 0.639, 7.52], [9.534, 1.0, 5.728], [1.792, 3.168, 7.649], [2.84, 7.321, 5.145], [8.152, 7.243, 8.343], [7.395, 0.229, 7.946], [2.162, 9.77, 5.259], [4.149, 7.168, 7.446], [7.429, 4.682, 5.463], [3.195, 5.057, 6.229], [1.643, 8.293, 5.642], [4.613, 1.354, 11.821], [4.628, 6.63, 10.025], [9.048, 9.944, 5.46], [7.467, 2.858, 7.376], [7.784, 7.032, 11.569], [4.19, 3.915, 11.016], [6.044, 0.753, 11.255], [4.41, 3.12, 7.373], [1.981, 0.748, 5.874], [3.57, 2.396, 11.079], [0.653, 1.869, 9.68], [5.342, 9.03, 8.731], [2.106, 2.425, 11.853], [7.337, 3.072, 5.768], [9.196, 7.953, 7.314], [1.437, 8.235, 7.239], [0.162, 9.335, 11.092], [10.526, 0.69, 14.149], [9.618, 9.146, 17.328], [3.092, 0.825, 22.521], [1.34, 7.224, 22.945], [3.659, 2.54, 17.554], [3.096, 10.072, 20.937], [4.615, 6.241, 13.056], [6.593, 10.079, 20.934], [10.091, 0.826, 22.519], [6.593, 7.552, 21.134], [8.676, 7.349, 17.87], [6.592, 0.829, 22.518], [5.397, 1.316, 18.865], [8.392, 0.943, 18.779], [6.592, 2.302, 21.128], [1.503, 2.524, 17.654], [8.344, 8.666, 21.417], [8.343, 4.784, 22.89], [6.592, 6.079, 22.522], [1.344, 3.412, 21.419], [4.844, 4.783, 22.894], [1.855, 2.734, 15.579], [10.312, 9.757, 15.497], [10.098, 10.313, 18.826], [7.876, 5.656, 17.156], [1.504, 0.801, 18.627], [3.237, 4.549, 14.358], [10.219, 1.193, 16.749], [1.342, 4.782, 22.89], [10.093, 7.547, 21.124], [7.026, 8.581, 17.168], [8.346, 7.226, 22.944], [8.44, 6.2, 19.477], [8.343, 3.416, 21.416], [3.092, 7.545, 21.131], [8.129, 9.591, 15.058], [4.841, 8.664, 21.421], [8.328, 2.388, 17.282], [8.343, 10.034, 22.892], [1.341, 10.031, 22.888], [8.365, 3.602, 19.12], [3.093, 2.295, 21.13], [11.162, 4.23, 14.163], [4.81, 9.246, 18.634], [4.84, 7.224, 22.949], [6.774, 5.045, 18.78], [10.094, 2.298, 21.13], [10.555, 7.861, 15.092], [3.094, 7.693, 17.484], [10.026, 4.846, 18.812], [4.842, 3.415, 21.419], [5.007, 7.619, 16.991], [2.693, 6.986, 14.64], [2.685, 9.546, 18.363], [3.092, 6.075, 22.523], [6.592, 4.83, 20.936], [4.842, 1.975, 22.945], [4.844, 10.033, 22.894], [10.205, 2.427, 14.843], [8.341, 1.976, 22.943], [10.09, 10.075, 20.934], [1.158, 8.828, 19.297], [6.677, 10.173, 18.813], [10.093, 4.824, 20.933], [1.342, 1.973, 22.948], [1.782, 5.094, 16.311], [1.459, 7.217, 16.263], [1.625, 9.449, 16.565], [10.092, 6.078, 22.517], [4.997, 3.76, 19.281], [1.343, 8.661, 21.416], [3.095, 4.824, 20.938], [0.82, 0.174, 11.677], [6.52, 9.67, 11.479], [1.891, 4.221, 15.059], [5.03, 2.641, 18.217], [5.619, 6.567, 18.462], [1.203, 3.684, 19.219], [10.124, 3.54, 17.204], [3.918, 6.094, 14.321], [6.909, 9.647, 15.925], [6.871, 0.457, 16.759], [8.3, 8.916, 19.351], [6.256, 3.155, 17.377], [10.558, 6.531, 17.764], [8.364, 2.587, 15.328]]}, "run_times": ["melt and quench of 2 cells with the learned potential PET-MAD, 64 runs (158 atoms): 2,179 to 6,415 s each on 4 vCPUs (AMD EPYC, Intel Xeon).", "r²SCAN relaxation, 128 runs (158 atoms): 103 to 735 s each on 16 vCPUs (AMD EPYC, Intel Xeon).", "HSE06 single point, 4 runs (158 atoms): 361 to 470 s each on 16 vCPUs (AMD EPYC)."]}